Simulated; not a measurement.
{"formula": "K2CoF4", "space_group": "C2/m", "property": "core-level binding energy in X-ray photoemission", "of": {"line": "Co 2p3/2"}, "method": {"name": "r²SCAN+U (U = 2.3 eV on Co) without the valence electrons' spin–orbit coupling, with a core electron taken out of one atom in a supercell of 84 atoms, and the valence electrons relaxed (ΔSCF)", "program": "dft", "known_error": "We have set no line with a U against a measurement. Without one, r²SCAN's own energies in crystals with a gap were usually too high, by up to 1.3 eV for a 1s line and 3.8 for others."}, "notes": ["The spins were started in the crystal's antiferromagnetic order. The calculated moment on Co, if it is real, would split the line into a multiplet. The hole's spin is lined up with it in the cheaper way, and only that one energy is given. Whether the hole leaves its atom in the same spin state isn't checked.", "Counted from the valence band's top, an energy tells as much of that top as of the atom's charge, and a spectrum that is counted from the Fermi level would lie higher.", "The energies are the calculation's own, with no measured line to set their scale. In the supercell, the DFT code's search for a lower state of the electrons was off. Satellites, vibrations and surfaces are left out.", "The remaining notes are on the crystal's structure and ground state.", "In our tests on five chlorides and bromides, the gap in r²SCAN with a U was up to 1.5 eV too narrow. We have tested no fluoride, whose gap may be several eV too narrow.", "r²SCAN+U can choose the wrong magnetic order, or give one to a crystal that really has none.", "With a U, an order of the d orbitals can distort a crystal far more than it really does."], "caution": "Some of these results are doubtful; see the notes after them.", "structure": {"cell": {"a": 5.738, "b": 5.749, "c": 7.132, "beta": 113.69}, "sites": [["K", "4i", 0.3528, 0, 0.7103], ["Co", "2a", 0, 0, 0], ["F", "4e", 0.25, 0.25, 0], ["F", "4i", 0.1527, 0, 0.3111]], "relaxed_in": "r²SCAN+U (U = 2.3 eV on Co)", "starting_structure": "a calculated one from the Materials Project"}, "values": {"binding_energy_from_the_valence_band_top_eV": 780.74, "counted_from": "the valence band's top"}, "ground_state": {"method": "r²SCAN+U", "program": "dft", "energy_above_hull_meV_per_atom": 0, "magnetic_order": "antiferromagnetic"}, "notes_on_the_results": {"notes": ["The hole leaves the supercell charged. The DFT code adds 0.83 eV for its periodic images, with the electrons' permittivity of 2.2 to 2.3 that it gives in PBEsol+U.", "The DFT code warns that with the hole the electrons may not have ended in the intended state or in the lowest, so that energy is less sure.", "The remaining notes are on the crystal's structure and ground state.", "The crystal's structure is within 0.1 Å of space group I4/mmm.", "The crystal's relaxation began in space group I4/mmm with 7 atoms in the primitive cell, and didn't keep that symmetry."]}, "run_times": {"this_property": ["r²SCAN+U single point (14 atoms, 24 k-points, spin-polarised): 19 s on 4 vCPUs (Intel Xeon).", "PBEsol+U DFPT permittivity and Born charges with their ground state (14 atoms, 48 k-points, further k-points of its own for the field's response, spin-polarised): 66 s on 16 vCPUs (AMD EPYC).", "pydefect, image-charge correction: 2 s on 4 vCPUs (AMD EPYC).", "r²SCAN+U ΔSCF core-level binding energy from a ground state and a core-hole run (84 atoms, 4 k-points, spin-polarised): 5.6 min on 16 vCPUs (Intel Xeon).", "r²SCAN single point (14 atoms, 24 k-points, spin-polarised): 28 s on 4 vCPUs (Intel Xeon).", "r²SCAN ΔSCF core-level binding energy from a ground state and a core-hole run, with its final state rejected (84 atoms, 4 k-points, spin-polarised): 4.8 min on 16 vCPUs (Intel Xeon).", "Together these used 3.1 vCPU-hours."]}}